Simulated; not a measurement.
{"formula": "Ce2Os2Si2C", "space_group": "C2/m", "property": "band gap", "method": {"name": "HSE06, without phonons or spin–orbit coupling", "program": "dft", "known_error": "In our tests HSE06 closed several narrow gaps, of up to 0.3 eV, and an optical one of 0.75 eV. A zero can also be false where the real crystal has a lower symmetry."}, "notes": ["The remaining notes are on the crystal's structure and ground state.", "r²SCAN leaves the 4f electron of trivalent Ce at the Fermi level, which can make an insulator a metal. A partly filled 4f shell has several states in r²SCAN, and a calculation can end in one that is up to 0.1 eV per atom above the lowest.", "r²SCAN can give a metal moments that are too large, or that the real one lacks, and can choose the wrong order."], "caution": "The crystal's structure or ground state is in some doubt; see the notes after the results.", "values": {"band_gap_eV": 0.0, "sizes_of_the_largest_moments_within_atomic_spheres_μB": {"Ce": 0.94}}, "structure": {"cell": {"a": 11.114, "b": 4.149, "c": 7.117, "beta": 129.59}, "sites": [["Ce", "4i", 0.4342, 0, 0.1708], ["Os", "4i", 0.2027, 0, 0.3106], ["Si", "4i", 0.1622, 0, 0.6077], ["C", "2a", 0, 0, 0]], "relaxed_in": "r²SCAN", "starting_structure": "a calculated one, made by putting other elements into a structure from the Materials Project or the Crystallography Open Database and relaxing it with the learned potential PET-OMat"}, "ground_state": {"method": "r²SCAN", "program": "dft", "energy_above_hull_meV_per_atom": 0, "band_gap_eV": 0.0, "band_gap_with_spin_orbit_eV": 0.0, "magnetic_order": "ferromagnetic", "kind_of_order_is_decided_in_this_method": false}, "notes_on_the_results": {"notes": ["Neither spin has a gap at the Fermi level in HSE06.", "The remaining notes are on the crystal's structure and ground state.", "The magnetic order is undecided, since the lowest states are too close to rank with confidence."]}, "run_times": {"this_property": ["HSE06 single point with band energies, 2 runs (7 atoms, 144 k-points, bands at 11 k-points, spin-polarised): 6.7 to 20 min each on 16 vCPUs (Intel Xeon).", "PBEsol+U single point, 2 runs (7 atoms, 24 k-points, spin-polarised): 7 to 14 s each on 4 vCPUs (Intel Xeon).", "PBEsol+U search for the lowest filling of the orbitals (7 atoms, 24 k-points, spin-polarised, light settings): 22 s on 4 vCPUs (Intel Xeon).", "Together these used 7.2 vCPU-hours."]}}